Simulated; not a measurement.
{"formula": "Sc4Te4Se", "space_group": "C2/m", "property": "band gap", "method": {"name": "HSE06, without phonons or spin–orbit coupling, but for the values that name the coupling", "program": "dft", "known_error": "In our tests HSE06 closed several narrow gaps, of up to 0.3 eV, and an optical one of 0.75 eV. A zero can also be false where the real crystal has a lower symmetry."}, "notes": ["The calculation keeps the crystal's symmetry, so it could miss a gap that needs orbitals or charges to order, or atoms to pair."], "structure": {"cell": {"a": 13.486, "b": 4.03, "c": 9.951, "beta": 120.02}, "sites": [["Sc", "4i", 0.1933, 0, 0.2946], ["Sc", "4i", 0.4088, 0, 0.0919], ["Te", "4i", 0.1946, 0, 0.7972], ["Te", "4i", 0.4024, 0, 0.5967], ["Se", "2a", 0, 0, 0]], "relaxed_in": "r²SCAN+rVV10", "starting_structure": "a calculated one from the Alexandria database"}, "values": {"band_gap_eV": 0.0, "band_gap_with_spin_orbit_eV": 0.0}, "ground_state": {"method": "r²SCAN+rVV10", "program": "dft", "energy_above_hull_meV_per_atom": 33, "band_gap_eV": 0.0, "band_gap_with_spin_orbit_eV": 0.0, "magnetic_order": "none"}, "notes_on_the_results": {"notes": ["When HSE06 is made self-consistent with spin–orbit coupling, there is still no gap."]}, "run_times": {"this_property": ["HSE06 single point with band energies (9 atoms, 81 k-points, bands at 10 k-points): 4.4 min on 16 vCPUs (AMD EPYC).", "r²SCAN+SOC single point with band energies (9 atoms, 108 k-points, with a search for the band edges over many further k-points): 19 s on 16 vCPUs (AMD EPYC).", "HSE06+SOC single point with band energies (9 atoms, 81 k-points, bands at 5 k-points): 14 min on 32 vCPUs (AMD EPYC).", "r²SCAN single point (9 atoms, 48 k-points): 8 s on 4 vCPUs (AMD EPYC).", "r²SCAN single point (9 atoms, 400 k-points): 11 s on 16 vCPUs (AMD EPYC).", "r²SCAN single point with band energies (9 atoms, 200 k-points, bands at 239 k-points): 13 s on 16 vCPUs (AMD EPYC).", "Together these used 8.9 vCPU-hours."]}}